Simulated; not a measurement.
{"formula": "ThNI", "space_group": "P4/nmm", "property": "self-trapping of a carrier as a small polaron", "of": {"carrier": "electron"}, "method": {"name": "r²SCAN+rVV10 supercell at one k-point, searched from several distortions in PBEsol, with the carrier's self-interaction avoided by taking its energy from an orbital of the distorted, neutral cell and its forces from a run with a twentieth of it", "program": "VASP 6.6.1, with our DFT code for the permittivities", "known_error": "In 34 cases in oxides and halides, of which only three were free holes, it agreed with measurement on whether a carrier traps itself."}, "notes": ["The values leave out spin–orbit coupling.", "The remaining notes are on the crystal's structure and ground state.", "The gap in r²SCAN+rVV10 is typically 20 to 30% too narrow, by our tests.", "With spin–orbit coupling a gap in r²SCAN+rVV10 is usually too narrow, so it needn't be nearer the real one than the gap without."], "structure": {"origin_choice": 2, "cell": {"a": 4.108, "c": 9.267}, "sites": [["Th", "2c", 0.25, 0.25, 0.1227], ["N", "2a", 0.75, 0.25, 0], ["I", "2c", 0.25, 0.25, 0.6643]], "relaxed_in": "r²SCAN+rVV10", "starting_structure": "a calculated one from the Materials Project"}, "values": {"trapping_energy_eV": 0.0}, "ground_state": {"method": "r²SCAN+rVV10", "program": "our DFT code", "energy_above_hull_meV_per_atom": 0, "magnetic_order": "none"}, "notes_on_the_results": {"notes": ["The supercell has 48 atoms, and its images lie 11.6 Å apart. In that cell, at one k-point, VASP relaxed two starting distortions with PBEsol, in which none bound the electron, and then the likeliest of them with r²SCAN+rVV10. In r²SCAN+rVV10, at that k-point, the undistorted cell's lowest empty orbital is 92% on Th, counting only what lies within spheres about the atoms, which would miss much of it if it is s-like.", "No self-trapped electron was found. From the likeliest starting structure it spread through the cell in both functionals, even when the forces that it exerts on the atoms were artificially increased. So the trapping energy is given as 0. A large polaron, wider than the cell, isn't ruled out.", "A starting distortion around a single atom was calculated for Th, and for no other element. Much of the conduction-band bottom lies on Th, whose 5f levels r²SCAN+rVV10 puts too low, so the result is less certain than usual."]}, "run_times": {"this_property": ["Our DFT code, r²SCAN single point, 2 runs (6 atoms): 3 s (64 k-points) and 8 s (256 k-points) on 4 vCPUs (Intel Xeon).", "Our DFT code, r²SCAN single point with band energies, 2 runs (6 atoms, 64 k-points): 4 s (bands at 10 k-points) and 9 s (bands at 55 k-points) on 4 vCPUs (Intel Xeon).", "Our DFT code, r²SCAN DFPT Γ-point phonons, permittivity and Born charges with their ground state (6 atoms, 64 k-points, 64-point k-mesh for the field's response in a reduced basis): 2.0 min on 4 vCPUs (Intel Xeon).", "pydefect, finite-size charge corrections, 2 runs: 2 to 3 s each on 4 vCPUs (AMD EPYC)."]}}